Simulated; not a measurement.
{"formula": "La2Zn3In2", "space_group": "C2/m", "property": "Bader charges", "method": {"name": "r²SCAN, with Bader's analysis of the density", "program": "our DFT code", "known_error": "In our tests on over 100 crystals, our DFT code's and VASP's mean charges of an element differed by 0.01 e in the median, and by about 0.3 e at most, in perchlorates, where our DFT code's match a calculation with all the electrons."}, "notes": ["A Bader charge is not an oxidation state: in a salt it's usually smaller, and in an alloy it also counts how the atoms share the space.", "Our own script averages the atoms' charges, and gives any maximum of the density on a bond between two like atoms of a non-metal or metalloid to those atoms.", "Electrons between the atoms, as in an electride, count as an atom's unless the density has a maximum there."], "structure": {"cell": {"a": 11.479, "b": 4.597, "c": 6.938, "beta": 114.47}, "sites": [["La", "4i", 0.3496, 0, 0.2316], ["Zn", "2a", 0, 0, 0], ["Zn", "4i", 0.0758, 0, 0.4071], ["In", "4i", 0.3464, 0, 0.7292]], "relaxed_in": "r²SCAN", "starting_structure": "a calculated one from the Alexandria database"}, "values": {"mean_charges_e": {"La": 1.33, "Zn": -0.47, "In": -0.63}, "mean_basin_volumes_Å3": {"La": 24.8, "Zn": 20.4, "In": 27.8}}, "ground_state": {"method": "r²SCAN", "program": "our DFT code", "energy_above_hull_meV_per_atom": 62, "magnetic_order": "none"}, "run_times": {"this_property": ["Our DFT code, r²SCAN single point with Bader charges (7 atoms, 525 k-points): 36 s on 4 vCPUs (AMD EPYC)."]}}